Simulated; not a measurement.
{"formula": "V2RhIr5", "space_group": "Amm2", "property": "relaxed structure and formation energy", "method": {"name": "r²SCAN", "program": "dft", "known_error": "On alloys and other crystals with few anions or none in our tests, it missed measured formation enthalpies by 0.05 eV per atom and volumes by 1.5% on average. Its competing phases and elements may have used any of our builds. Put on one zero, their energies agreed within 0.13 meV per atom in nine of ten, but about one magnetic run in fifty ended in another state."}, "notes": ["A learned potential took the relaxation's first steps, and DFT finished it. No distortion of lower symmetry was looked for, except any that an order of spins or orbitals brings, so the crystal may be unstable against one.", "The values with spin–orbit coupling rest on a further run, with no atom moved. All the others leave it out.", "The hull is built from a list of measured and predicted phases of these elements, in the same method. Most of those were relaxed by a learned potential and then loosely by DFT, which in a few left the potential's cell as it was.", "In our tests the cohesive energies of 22 transition metals missed by 0.4 eV per atom on average, and a compound carries its elements' errors in proportion.", "The states at the Fermi level are averaged over about 0.1 eV.", "A label such as V1 counts that element's sites, in the structure's order.", "The formation energy is relative to bcc V, fcc Rh and fcc Ir.", "Our list of phases has no other structure of this formula, so none was compared."], "values": {"formation_energy_eV_per_atom": -0.537, "energy_above_hull_meV_per_atom": 0, "cohesive_energy_eV_per_atom": 6.84, "band_gap_eV": 0.0, "states_at_fermi_level_per_eV_per_atom": 0.38, "unenhanced_sommerfeld_coefficient_mJ_per_K2_per_mol_of_atoms": 0.89, "density_g_per_cm3": 17.64, "volume_Å3_per_atom": 13.72, "magnetic_order": "none", "formation_energy_with_spin_orbit_eV_per_atom": -0.537, "band_gap_with_spin_orbit_eV": 0.0, "states_at_fermi_level_with_spin_orbit_per_eV_per_atom": 0.39, "dimensions_of_bonding": 3, "is_polar": true, "nearest_neighbours_Å": {"V–Ir": 2.66, "V–Rh": 2.66}, "neighbours": {"V1": "10 Ir at 2.66 to 2.72 Å and 2 Rh at 2.71 Å [anticuboctahedron]", "V2": "10 Ir (4 at 2.66, 2 at 2.70 and 4 at 2.71 Å) and 2 Rh at 2.66 Å [anticuboctahedron]", "Rh": "4 V (2 at 2.66 and 2 at 2.71 Å) and 8 Ir (4 at 2.67, 2 at 2.69 and 2 at 2.72 Å) [anticuboctahedron]", "Ir1": "4 V (2 at 2.67 and 2 at 2.71 Å) and 8 Ir (4 at 2.67, 2 at 2.69 and 2 at 2.72 Å) [anticuboctahedron]", "Ir2": "4 V (2 at 2.66, 1 at 2.70 and 1 at 2.72 Å), 6 Ir (4 at 2.67, 1 at 2.69 and 1 at 2.73 Å) and 2 Rh at 2.69 and 2.72 Å [anticuboctahedron]", "Ir3": "4 V (2 at 2.66, 1 at 2.70 and 1 at 2.71 Å), 2 Rh at 2.67 Å and 6 Ir at 2.67 to 2.72 Å [anticuboctahedron]"}, "shortest_distances_of_other_pairs_Å": {"V–V": 3.78}, "lowest_mixture_of_other_formulas": [{"formula": "VIr3", "space_group": "P6_3/mmc", "share_of_atoms": 0.833, "formation_energy_eV_per_atom": -0.554, "structure_is_from": "the Materials Project"}, {"formula": "VRh3", "space_group": "P6_3/mmc", "share_of_atoms": 0.167, "formation_energy_eV_per_atom": -0.424, "structure_is_from": "the Materials Project"}], "energy_above_that_mixture_meV_per_atom": -5}, "structure": {"cell": {"a": 4.319, "b": 5.426, "c": 9.364}, "sites": [["V", "2a", 0, 0, 0], ["V", "2b", 0.5, 0, 0.3319], ["Rh", "2a", 0, 0, 0.4984], ["Ir", "2b", 0.5, 0, 0.833], ["Ir", "4d", 0, 0.2482, 0.2493], ["Ir", "4e", 0.5, 0.2499, 0.0817]], "relaxed_in": "r²SCAN", "before_relaxation": {"source": "a calculated one from the Open Quantum Materials Database", "space_group": "Amm2", "cell": {"a": 4.347, "b": 5.451, "c": 9.43}, "sites": [["V", "2a", 0, 0, 0], ["V", "2b", 0.5, 0, 0.3332], ["Rh", "2a", 0, 0, 0.4988], ["Ir", "2b", 0.5, 0, 0.8344], ["Ir", "4d", 0, 0.2481, 0.2505], ["Ir", "4e", 0.5, 0.2486, 0.0827]]}}, "notes_on_the_results": {"notes": ["The VIr₃ in the mixture lies 19 meV per atom below a measured form, which is in space group Pm-3m (COD 1538096).", "The VRh₃ in the mixture lies 9 meV per atom below a measured form, which is in space group Pm-3m (COD 1523066).", "No lower state came from starting with parallel or opposed spins."]}, "run_times": {"relaxation_and_ground_state": ["The learned potential PET-OMat, first guess at the structure, which DFT may not use (8 atoms): 7 s on 4 vCPUs (AMD EPYC).", "r²SCAN single point, 8 runs (8 atoms): from 15 s (96 k-points, spin-polarised) to 33 s (864 k-points) on 4 vCPUs (AMD EPYC), summing to 3.3 min.", "r²SCAN single point, 4 runs (16 atoms, spin-polarised, light settings): from 21 s to 50 s (both of those: 210 k-points) on 16 vCPUs (AMD EPYC), summing to 2.2 min.", "r²SCAN relaxation (8 atoms, 360 k-points, 6 steps): 13 s on 16 vCPUs (AMD EPYC).", "r²SCAN single point with band energies (8 atoms, 420 k-points, bands at 317 k-points): 15 s on 16 vCPUs (AMD EPYC).", "r²SCAN single point with density of states (8 atoms, 189 k-points, 1,512-point k-mesh for the density of states): 32 s on 4 vCPUs (AMD EPYC).", "r²SCAN+SOC single point with density of states (8 atoms, 189 k-points, 1,512-point k-mesh for the density of states): 33 s on 16 vCPUs (AMD EPYC).", "Together these used 67 vCPU-minutes."]}}